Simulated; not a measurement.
{"formula": "V2O5", "space_group": "Cc", "property": "point defect", "of": {"defect": "interstitial Li"}, "method": {"name": "HSE06 supercell at one k-point, with the atoms held where r²SCAN left them after a search in PBEsol, and corrected for its size", "program": "VASP 6.6.1, with our DFT code for the band gap and the permittivities, and pydefect 0.10.1 for the correction"}, "notes": ["Charges from +1 to −1 were calculated, in a supercell of 70 atoms whose images lie 10.5 Å apart. There, at one mean-value k-point, away from Γ, VASP relaxed eight defect structures with PBEsol, and then, with r²SCAN, the best at each charge that the defect held. A relaxation stops, often at its first step in the second functional, once it is predicted to gain under 4 meV more in the first or 8 meV in the second, and that gain is counted. One that runs out of steps may have up to 50 meV left. The size correction (after Kumagai and Oba) uses a static permittivity of 16 to 34 by axis.", "Only its likeliest places were calculated, so a lower one may have been missed. Only the nearest neighbours are listed, so longer bonds may be left out.", "In such a compound of V, HSE06's gap may be too wide as well as too narrow, and the levels' depths err with it.", "The remaining notes are on the crystal's structure and ground state.", "The gap in r²SCAN is typically 20 to 30% too narrow, by our tests."], "caution": "Some of these results are doubtful; see the notes after them.", "structure": {"cell": {"a": 7.603, "b": 7.31, "c": 7.568, "beta": 116.41}, "sites": [["V", "4a", 0, 0.1266, 0], ["V", "4a", 0.2024, 0.2708, 0.7061], ["O", "4a", 0.1191, 0.2632, 0.9038], ["O", "4a", 0.1623, -0.0197, 0.1732], ["O", "4a", 0.3306, 0.5039, 0.3222], ["O", "4a", 0.3906, 0.245, 0.6119], ["O", "4a", 0.5167, 0.1575, 0.0203]], "relaxed_in": "r²SCAN", "starting_structure": "a calculated one from the Open Quantum Materials Database"}, "values": {"host_band_gap_eV": 2.98, "stable_charges": [1, 0], "further_charges_may_be_stable": true, "transition_levels": [{"charges": "+1/0", "above_valence_band_eV": 2.34, "below_conduction_band_eV": 0.63}]}, "ground_state": {"method": "r²SCAN", "program": "our DFT code", "energy_above_hull_meV_per_atom": 15, "magnetic_order": "none"}, "notes_on_the_results": {"notes": ["VASP then ran HSE06 on two of the defect's structures and on the perfect cell, with the atoms held. Those are the states that were stable in r²SCAN or might become so, and the hybrid hasn't tested any other charge. The valence-band top is the perfect cell's highest level, moved by r²SCAN's step from its k-point to the true top, and the gap of 3.0 eV is HSE06's by our DFT code.", "As the Fermi level rises through the gap, the defect's charge goes from +1 to 0. (+1/0) lies 2.34 eV above the valence-band top and 0.63 eV below the conduction-band bottom. No negative state was found to be stable in the gap (but no starting structure put a second electron into the first one's distortion).", "Counting from the valence-band top, the study from r²SCAN's energies, in the same gap, has (+1/0) at 2.62 eV. That study's energy at a charge of 0 isn't plain r²SCAN's, whose self-interaction tends to spread a carrier. The trapped electron's energy is taken from its orbital, as calculated in the same structure without that carrier.", "At a charge of +1, it has 5 O at 1.99 to 2.33 Å. At a charge of 0, with one unpaired electron and 73% of the atoms' spin on one V, it has 5 O at 1.98 to 2.32 Å.", "At a charge of 0, HSE06 leaves a force of 1.0 eV/Å, net of any in the perfect cell, on an atom, so that state might gain up to some tenths of an eV by relaxing. With self-interaction taken out, the study in r²SCAN traps an electron 0.36 eV from the conduction-band bottom, at a charge of 0. Methods can differ by half an eV or more on such a carrier, even on one structure.", "The remaining notes are on the crystal's structure and ground state.", "The crystal lies 15 meV per atom above another structure of this formula, one from our own calculations in space group P4/n."], "on_the_method": {"known_error": "This sort of defect wasn't checked systematically, but donors' levels deeper than 0.1 eV were 0.3 eV from measured ones on average, and anion vacancies' 0.5 eV."}}, "run_times": {"this_property": ["Our DFT code, r²SCAN single point (14 atoms, 63 k-points): 11 s on 4 vCPUs (AMD EPYC).", "Our DFT code, HSE06 single point with band energies (14 atoms, 63 k-points, bands at 2 k-points): 73 s on 16 vCPUs (AMD EPYC).", "Our DFT code, r²SCAN single point with band energies (14 atoms, 96 k-points, bands at 4 k-points): 15 s on 4 vCPUs (AMD EPYC).", "Our DFT code, r²SCAN DFPT Γ-point phonons, permittivity and Born charges with their ground state (14 atoms, 100 k-points, further k-points of its own for the field's response): 50 s on 16 vCPUs (AMD EPYC).", "pydefect, finite-size charge corrections, 14 runs: 2 to 4 s each on 4 vCPUs, summing to 38 s.", "Its runs, timed or not, include those on the perfect crystal, and the semilocal search for the defect's structures."]}}